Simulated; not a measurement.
{"what": "Modifying a surface, as before an etch: H replaced by I, on Ge(111), with one H on each top Ge atom", "coverage": "9 exchanges in the cell, which is 7.2 per nm², or 1 for each (1×1) cell of the unreconstructed face", "series": "The coverage changes, through 1, 3, 6 and 9 in the cell.", "method": "Plane-wave PAW DFT in our DFT code, with a smooth cutoff centred on 570 eV, a Γ-centred 3×3 mesh, a dipole correction, and Gaussian smearing of 0.02 eV, extrapolated to zero. Slabs and gases were relaxed in r²SCAN+rVV10. RPBE, rev-vdW-DF2 and HSE06 are single points on the r²SCAN+rVV10 structures and lattice, and of those only rev-vdW-DF2 has dispersion. The cell keeps the untreated lattice, so a modified layer can be strained. Energies have no zero-point, thermal or spin–orbit terms, and none is a barrier. Each slab's energy had a search for lower electronic states, spin-polarised ones included (a lighter one in HSE06). Each gas is the lowest of a few shapes, in each functional's own lowest spin, which needn't be the measured ground state.", "starting_surface": "Ge₅₄H₁₈, over 124.7 Å². The slab was cut from the bulk crystal, with 3 bilayers and an H-capped back. The lowest bilayer and its H are held.", "search": "Basin hopping with short anneals, on the learned potentials PET-MAD-XS and PET-MAD-S (1.6), which have no spin, tried 14,070 structures, with the added atoms on the surface, in its bonds and beneath it. The lowest structures on like materials, at a lower coverage (repeated at other sites) and with other added elements were also tried here, first on a learned potential. The surface's own atoms could move, but none was added or lost beyond the exchange, which fixes only the net composition. A structure didn't count if a molecule had come off (but for a hydride that hydrogen bonds hold), if two like added atoms had bonded, if one lay among the held atoms, or if it stood over 6 Å above the starting top. DFT calculated 7 of them and relaxed 2, with PET-MAD-S choosing the optimiser's steps. The lowest in this cell needn't be the real surface's form, nor one that it can reach.", "known_errors": "This kind's check against measurements passed for structures, and missed for energies and levels. In r²SCAN+rVV10, 25 bond lengths of adatoms on metals, Si and Ge were off by a mean 1.3% (0.03 Å), and the commonest site was right in all 30 layers, though for I on Ni(100) the lowest structure was a rebuilt one, and not the measured overlayer. It overbound H, O, Cl and I on metals by a mean 12% of the bond to the free atom (0.41 eV in 14 cases, against a mark of 8%), and by 28% in the four with a halogen. On those 14, rev-vdW-DF2 erred by 12% and RPBE by 5%. They take the lowest calculated coverage, which can be below the measured one. In r²SCAN+rVV10, eight changes of a work function, ionisation energy or electron affinity were off by a mean 38% (0.51 eV, against a mark of 25%), and 11 of 12 measured signs were right. The largest error was 87% (2.6 eV), for O on diamond, where the search found a rebuilt layer that the real surface needn't have. No binding energy was checked on a semiconductor. Against nine measured enthalpies of reactions among main-group gases, the bare electronic energies were off by a mean 2% (0.16 eV) in r²SCAN+rVV10, 8% in RPBE, 5% in rev-vdW-DF2 and 2% in HSE06. Against four of tungsten's fluorides, which also lack spin–orbit coupling, r²SCAN+rVV10 overbound by a mean 7% (0.9 eV). Removal energies haven't been checked against measurements, and aren't etch rates. They can jump by several eV between coverages, with how well the hole heals. Of about 1,600 whose remaining atoms another calculation also reached, a fifth were over 10% lower with the rest in its lowest known form. RPBE's removal energies can be far below the others'. In one test each on Si, TiN and HfO₂, relaxing the slabs in RPBE at its own volume raised them by 1, 5 and 19% (up to 0.65 eV), which closed under a fifth of that difference. A second search, twice as hard and from another seed, ended over 0.05 eV a cell above or below the first in 3 of 78 plain overlayers, and in 33 of 76 rebuilt layers. Those 33 differed by a median 3% of the mean reaction energy (0.04 eV), and four by over 10%. On the same structures and one k-point, VASP differed from our DFT code by a mean 0.7% in both 173 reaction energies (0.01 eV) and 100 removal energies (0.03 eV).", "lowest_structure_in_r²SCAN+rVV10": "The added atoms lie on the surface, and break none of its back bonds.", "reaction_energies_eV (negative is downhill)": [{"reaction": "H(surface) + HI(g) → I(surface) + H₂(g)", "mean_from_the_starting_surface": {"r²SCAN+rVV10": -0.83, "RPBE": -0.38, "rev-vdW-DF2": -0.83, "HSE06": -0.52}, "methods_on_its_sign": "they agree", "mean_from_6_to_9_in_the_cell": {"r²SCAN+rVV10": -0.59, "RPBE": -0.02, "rev-vdW-DF2": -0.59, "HSE06": -0.24}}, {"reaction": "H(surface) + 1/2 I₂(g) → I(surface) + 1/2 H₂(g)", "mean_from_the_starting_surface": {"r²SCAN+rVV10": -0.87, "RPBE": -0.42, "rev-vdW-DF2": -0.84, "HSE06": -0.59}, "methods_on_its_sign": "they agree"}], "taking_off_an_atom": {"about": "The energy to take one atom of the surface into the gas, alone or with ligands from within 5 Å. PET-MAD-S ranked up to 12 unlike atoms that have enough within that reach, mostly with only their own and the nearest others, and DFT relaxed what the easiest of those left behind. That had no further search, so each value is an upper bound on its reaction's energy in this cell. A lone atom was taken from a modified site. Bonds and moves are net changes, since a like atom can drop into the hole. Only these products were tried.", "from_this_surface": [{"leaves_as": "GeI(g)", "its_unpaired_electrons_in_r²SCAN+rVV10": 1, "energy_eV": {"r²SCAN+rVV10": 4.33, "RPBE": 1.88, "rev-vdW-DF2": 3.01, "HSE06": 4.09}, "methods_on_the_sign": "they agree", "bonds_cut": {"Ge–Ge": 3}, "its_ligands": "It had 1 of its 1 ligand already.", "atoms_tried": 2, "largest_move_of_the_rest_Å": 0.47, "doubts": ["Some of these results are doubtful; see the notes after them."], "notes_on_the_results": {"doubts": ["It has little or no gap in r²SCAN+rVV10, and the mesh was chosen for a slab with one."]}}, {"leaves_as": "GeI₂(g)", "its_unpaired_electrons_in_r²SCAN+rVV10": 0, "energy_eV": {"r²SCAN+rVV10": 3.6, "RPBE": 0.54, "rev-vdW-DF2": 2.21, "HSE06": 2.92}, "methods_on_the_sign": "they agree", "bonds_cut": {"Ge–I": 1, "Ge–Ge": 3}, "its_ligands": "It had 1 of its 2 ligands, and took 1 from other atoms.", "atoms_tried": 2, "largest_move_of_the_rest_Å": 0.56, "doubts": ["Some of these results are doubtful; see the notes after them."], "notes_on_the_results": {"doubts": ["It has little or no gap in r²SCAN+rVV10, and the mesh was chosen for a slab with one."]}}, {"leaves_as": "GeI₄(g)", "its_unpaired_electrons_in_r²SCAN+rVV10": 0, "energy_eV": {"r²SCAN+rVV10": 4.99, "RPBE": 1.12, "rev-vdW-DF2": 3.56, "HSE06": 3.85}, "methods_on_the_sign": "they agree", "bonds_cut": {"Ge–I": 3, "Ge–Ge": 3}, "its_ligands": "It had 1 of its 4 ligands, and took 3 from other atoms.", "atoms_tried": 1, "largest_move_of_the_rest_Å": 0.59, "doubts": ["Some of these results are doubtful; see the notes after them."], "notes_on_the_results": {"doubts": ["It has little or no gap in r²SCAN+rVV10, and the mesh was chosen for a slab with one."]}}], "from_the_starting_surface": [{"leaves_as": "GeH(g)", "its_unpaired_electrons_in_r²SCAN+rVV10": 1, "energy_eV": {"r²SCAN+rVV10": 5.63, "RPBE": 4.2, "rev-vdW-DF2": 4.74, "HSE06": 5.51}, "methods_on_the_sign": "they agree", "bonds_cut": {"Ge–Ge": 3}, "its_ligands": "It had 1 of its 1 ligand already.", "atoms_tried": 2, "largest_move_of_the_rest_Å": 0.19, "doubts": ["Some of these results are doubtful; see the notes after them."], "notes_on_the_results": {"doubts": ["It has little or no gap in r²SCAN+rVV10, and the mesh was chosen for a slab with one."]}}]}, "the_modified_layer": {"about": "All in r²SCAN+rVV10, as means over each group. For the surface's own atoms, two numbers are the values before and after the modification. Bonds are judged by distance. A back bond joins two of the starting surface's atoms, other than H and terminal groups, and counts as broken once it's 25% longer or another atom has gone into it. ICOHP (more negative for a stronger covalent bond, and not a bond energy) and the bond order ICOBI come from our DFT code's own, still provisional projection, and compare only between bonds of the same elements. Bader's charges are left out where their basins are in doubt. Löwdin's depend on the projection, and show only trends.", "added_atoms": [{"atoms": "9 I, bonded to 1 Ge", "height_over_those_Å": 2.52, "Bader_charge_e": -0.28, "Löwdin_charge_e": -0.04, "I–Ge": {"length_Å": 2.518, "ICOHP_eV": -5.17, "ICOBI": 0.96}}], "lowest_and_highest_added_atom_over_the_starting_top_Å": [0.98, 0.98], "mean_distance_to_the_nearest_like_added_atom_Å": {"I": 4.0}, "the_surface's_atoms": [{"atoms": "9 Ge, bonded to 1 I of the added atoms", "rise_Å": 0.01, "Bader_charge_e": [0.31, 0.28], "change_of_Löwdin_charge_e": 0.05, "back_bonds_an_atom": {"before": 3.0, "kept": 3.0}, "kept_back_bonds": {"to": "Ge", "length_Å": [2.438, 2.44], "ICOHP_eV": [-5.29, -5.23], "ICOBI": [0.904, 0.867]}}], "broken_back_bonds_in_the_cell": 0}, "levels_eV": {"about": "The edges are the highest filled and lowest empty levels on the mesh, from the vacuum over the top face. The whole slab's are often states of its untreated back. They are a thin slab's, which may be surface states, and aren't the bulk's ionisation energy or electron affinity.", "edges": {"r²SCAN+rVV10": {"before": {"whole_slab": [-4.54, -3.73]}, "after": {"whole_slab": [-4.92, -4.49]}}, "HSE06": {"before": {"whole_slab": [-4.7, -3.52]}, "after": {"whole_slab": [-5.18, -4.32]}}}, "rise_of_the_vacuum_level_over_the_held_atoms'_potential": {"r²SCAN+rVV10": 0.76, "RPBE": 0.64, "rev-vdW-DF2": 0.66, "HSE06": 0.8}}, "other_structures": {"others_that_r²SCAN+rVV10_relaxed_to_within_0.01_to_0.2_eV_a_cell": 0, "some_with_other_sites_or_bonds (which needn't be the next lowest)": [{"r²SCAN+rVV10_energy_above_this_one_eV_a_cell": 0.43, "added_atoms": "9 I bonded to 1 Ge. Broken bonds of the surface's own: 9. New ones: 9."}]}, "structure": {"about": "Relaxed in r²SCAN+rVV10, in Cartesian Å, and without its 45 deepest atoms.", "cell": [[12.0, 0.0, 0.0], [-6.0, 10.392, 0.0], [0.0, 0.0, 30.0]], "added": ["I 6.00 3.48 13.36", "I 2.00 3.48 13.36", "I 8.00 0.02 13.36", "I 4.00 6.94 13.36", "I 0.00 6.94 13.36", "I -2.00 3.48 13.36", "I -4.00 6.94 13.36", "I 0.00 0.02 13.36", "I 4.00 0.02 13.36"], "others": ["Ge 2.00 10.39 10.84", "Ge 6.00 3.46 10.84", "Ge 2.00 3.46 10.84", "Ge 4.00 6.92 10.84", "Ge 0.00 6.92 10.84", "Ge 10.00 3.46 10.84", "Ge 8.00 6.92 10.84", "Ge 6.00 10.39 10.84", "Ge -2.00 10.39 10.84", "Ge 2.00 8.08 10.05", "Ge 6.00 1.15 10.05", "Ge 4.00 4.61 10.05", "Ge 8.00 4.61 10.05", "Ge 6.00 8.08 10.05", "Ge 0.00 4.61 10.05", "Ge 10.00 1.15 10.05", "Ge -2.00 8.08 10.05", "Ge 2.00 1.15 10.05"]}, "beyond_DFT": {"method": "The RPA is exact exchange and the random-phase approximation's correlation on PBEsol's orbitals, in our DFT code, as single points without spin on the r²SCAN+rVV10 structures, and rSE adds renormalised single excitations. The slabs have one shifted k-point, or 2×2 where that needed a large correction, and 10 Å or more of vacuum, and the response a cutoff of 200 eV, with our DFT code's own corrections for the mesh and that cutoff. A 2×2 mesh moved three such energies by at most 2%, and six with large corrections by 1 to 22% (about 0.02 eV at most). 400 eV moved three on Si(100) by about 1%. These values haven't been checked against measurements.", "k_mesh": "1×1", "reaction": "H(surface) + HI(g) → I(surface) + H₂(g)", "mean_from_the_starting_surface_eV": {"RPA": -0.88, "RPA+rSE": -0.93}}, "run_times": ["r²SCAN+rVV10 relaxation of the starting surface in our DFT code, with other functionals' single points (72 atoms): 608 s on 16 vCPUs (AMD EPYC).", "r²SCAN+rVV10 relaxations of a gas in our DFT code, with other functionals' single points, 7 runs (2 to 5 atoms): 29 to 588 s each on 8 vCPUs (AMD EPYC).", "relaxations with the treatment undone, on the learned potential PET-MAD-S (1.6): 39 s on 16 vCPUs (AMD EPYC).", "r²SCAN+rVV10 relaxations of the surfaces that products leave behind, in our DFT code, with other functionals' single points, 2 runs (70 atoms): 3,005 to 5,870 s each on 16 vCPUs (AMD EPYC).", "HSE06 single points in our DFT code, from r²SCAN+rVV10's states, 2 runs (69 to 70 atoms): 98 to 251 s each on one H200.", "a look for atoms to remove, on the learned potential PET-MAD-S (1.6), 2 runs: 20 to 28 s each on 16 vCPUs (Intel Xeon).", "basin hopping on the learned potentials PET-MAD-XS and PET-MAD-S (1.6), 2 runs (72 atoms): 989 to 1,020 s each on 16 vCPUs (Intel Xeon).", "r²SCAN+rVV10 relaxations of a coverage's candidates in our DFT code, with other functionals' single points (72 atoms): 1,438 s on 16 vCPUs (AMD EPYC).", "relaxations with a learned potential, and not DFT, 4 runs (72 atoms): 1 s each on one shared H100.", "the RPA on PBEsol's orbitals, in our DFT code, 3 runs (2 to 72 atoms): 12 to 50 s each on one H200.", "the RPA on PBEsol's orbitals, in our DFT code (2 atoms): 11 s on one H100."]}